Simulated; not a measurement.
{"material": "amorphous GeSiO₄ on Si", "family": "amorphous insulators on silicon, germanium and other cubic channels", "design": {"channel": "Si", "host": "Ge", "guest": "Si", "share": 0.5, "nitrogen": 0}, "what": "one periodic stack of amorphous GeSiO₄ and Si(001), with two interfaces", "formula": "Ge21O100Si109", "method": "A stack is periodic, with two abrupt interfaces on Si(001), and has no native oxide, interlayer, hydrogen or fixed charge. The insulator has just enough extra anions to take the electrons of the faces' cut bonds. The insulator was melted and quenched between the faces by the learned potential PET-MAD, with every mass set to 25 u, under restraints that keep the channel whole, its back bonds free of anions, the anions apart and the film unpolarised. Then r²SCAN relaxed it for up to about eight steps at one k-point, with the channel's inner planes held, and lined up the two sides by the potentials at their atoms. The insulator's edges are medians over 6 cells of the glass alone, which PET-MAD quenched and r²SCAN relaxed. They are from PBE0 with 1/ε∞ of exact exchange, in one snapshot of PET-MAD's zero-point and 300 K vibrations. The channel's edges are HSE06's at r²SCAN's lattice, with the valence edge raised as spin–orbit coupling raises r²SCAN's. The code is our DFT code, but for the channel's lattice and spin–orbit shift and the glass's ε∞, which are VASP's.", "check_against_measurements": {"summary": "This method failed its check, against internal photoemission from one group on 12 channels and photoemission from seven groups on silicon. Between channels, a change in the insulator's conduction edge over the channel's valence edge was 0.68 eV off (root mean square), where 0.5 was allowed and predicting no change gives 0.70. A change of insulator was 0.69 eV off for electrons, against 0.64, and 0.87 for holes, against 0.92. Without silica, both were about twice as far off as predicting no change. Against internal photoemission, the conduction edges of insulators other than silica lay 0.5 eV too low on silicon, on average, and 0.5 eV too high on germanium. Barriers for holes were 0.7 eV too high on average, and Al₂O₃'s and HfO₂'s on silicon 0.9 to 2.3 eV too high. Nine of the alloy channels weren't compared, SiGe among them. The channel's gap, which the barrier for electrons subtracts, is unchecked, as are the density, the permittivity and the bonds.", "properties": {}}, "caveats": ["The potential feels no long-range field, and it sets where the ions near the interface end up, and so the interface's dipole. Melting eight pairs again in r²SCAN moved their mean barriers by up to 0.7 eV, and the standard errors leave that out.", "A stack has a gap if r²SCAN gives it over 0.3 eV at its one k-point. The others are averaged in, and the mean is unsound if they are the majority.", "By our own rule, a cell is partly crystallised if its cations' strongest Bragg peak is over half a perfect crystal's. Glassy ones have 0.15 to 0.4 of it, and some lie between.", "The hybrid's gaps of these glasses can miss those of real films by about 2 eV either way. Silica's is 9.9 eV against a measured 8.9 (Afanas'ev and Stesmans, 2000)."], "against_photoemission": "This very pair wasn't compared. In the check's Si₀.₆Hf₀.₄O₂ on Si, the insulator's conduction edge over the channel's valence edge is 0.28 eV above one group's measured value, and the barrier for holes is 1.22 eV above one group's measured value. In the check's SiO₂ on Si, the insulator's conduction edge over the channel's valence edge is 0.11 eV below the median of 3 series of measurements (whose values span 0.2 eV), and the barrier for holes is 1.13 eV above the median of 5 series of measurements (whose values span 0.5 eV). This design may miss by another amount.", "this_stack": {"electron_barrier_ev": null, "hole_barrier_ev": null, "r2scan_gap_at_one_k_point_ev": 0.087}, "mean_of_all_stacks": {"electron_barrier_ev": null, "hole_barrier_ev": null, "percent_with_a_gap": 0.0}, "partly_crystallised": false, "strongest_bragg_peak_of_the_cations": 0.21, "mean_atom_of_the_channel_faces": {"bonds_to_insulator_anions": 2.312, "bonds_to_insulator_cations": 0.0, "bonds_along_the_face": 0.0, "share_with_under_four_bonds": 0.0}, "largest_force_left_ev_angstrom": 0.091, "quench_ps": 13.8, "structure_from_learned_potential": {"lattice_angstrom": [[10.88, 0.0, 0.0], [0.0, 10.88, 0.0], [0.0, 0.0, 34.187]], "sites_fractional": [["Si", 0.9752, 0.9621, 0.3879], ["Si", 0.2671, 0.2699, 0.4031], ["Si", 0.0036, 0.5876, 0.4251], ["Si", 0.2353, 0.7287, 0.4022], ["Si", 0.5271, 0.0324, 0.3978], ["Si", 0.7441, 0.2199, 0.3911], ["Si", 0.4864, 0.42, 0.417], ["Si", 0.7495, 0.8011, 0.4116], ["Si", 0.0808, 0.4014, 0.3517], ["Si", 0.3707, 0.1329, 0.3597], ["Si", 0.135, 0.8624, 0.357], ["Si", 0.3705, 0.632, 0.3586], ["Si", 0.6189, 0.3702, 0.362], ["Si", 0.8712, 0.1084, 0.3506], ["Si", 0.6219, 0.8774, 0.3607], ["Si", 0.9277, 0.5675, 0.3595], ["Si", 0.9941, 0.2444, 0.3155], ["Si", 0.2519, 1.0, 0.3194], ["Si", 0.0021, 0.739, 0.3196], ["Si", 0.2495, 0.5008, 0.3195], ["Si", 0.4986, 0.2514, 0.3186], ["Si", 0.7398, 0.9896, 0.3154], ["Si", 0.4998, 0.7496, 0.32], ["Si", 0.7505, 0.4966, 0.3227], ["Si", 0.125, 0.125, 0.2785], ["Si", 0.375, 0.375, 0.2785], ["Si", 0.125, 0.625, 0.2785], ["Si", 0.375, 0.875, 0.2785], ["Si", 0.625, 0.125, 0.2785], ["Si", 0.875, 0.375, 0.2785], ["Si", 0.625, 0.625, 0.2785], ["Si", 0.875, 0.875, 0.2785], ["Si", 0.0, 0.0, 0.2387], ["Si", 0.25, 0.25, 0.2387], ["Si", 0.0, 0.5, 0.2387], ["Si", 0.25, 0.75, 0.2387], ["Si", 0.5, 0.0, 0.2387], ["Si", 0.75, 0.25, 0.2387], ["Si", 0.5, 0.5, 0.2387], ["Si", 0.75, 0.75, 0.2387], ["Si", 0.125, 0.375, 0.1989], ["Si", 0.375, 0.125, 0.1989], ["Si", 0.125, 0.875, 0.1989], ["Si", 0.375, 0.625, 0.1989], ["Si", 0.625, 0.375, 0.1989], ["Si", 0.875, 0.125, 0.1989], ["Si", 0.625, 0.875, 0.1989], ["Si", 0.875, 0.625, 0.1989], ["Si", 0.0, 0.25, 0.1591], ["Si", 0.25, 0.0, 0.1591], ["Si", 0.0, 0.75, 0.1591], ["Si", 0.25, 0.5, 0.1591], ["Si", 0.5, 0.25, 0.1591], ["Si", 0.75, 0.0, 0.1591], ["Si", 0.5, 0.75, 0.1591], ["Si", 0.75, 0.5, 0.1591], ["Si", 0.125, 0.125, 0.1193], ["Si", 0.375, 0.375, 0.1193], ["Si", 0.125, 0.625, 0.1193], ["Si", 0.375, 0.875, 0.1193], ["Si", 0.625, 0.125, 0.1193], ["Si", 0.875, 0.375, 0.1193], ["Si", 0.625, 0.625, 0.1193], ["Si", 0.875, 0.875, 0.1193], ["Si", 0.9969, 0.0033, 0.0785], ["Si", 0.2519, 0.2481, 0.0792], ["Si", 0.0052, 0.4945, 0.0805], ["Si", 0.2483, 0.7507, 0.0817], ["Si", 0.5081, 0.9934, 0.0797], ["Si", 0.7479, 0.2527, 0.0784], ["Si", 0.4994, 0.4991, 0.0779], ["Si", 0.75, 0.7532, 0.0785], ["Si", 0.1276, 0.3699, 0.0388], ["Si", 0.3831, 0.1217, 0.0427], ["Si", 0.1245, 0.8729, 0.0423], ["Si", 0.3708, 0.6299, 0.0414], ["Si", 0.6229, 0.3754, 0.0361], ["Si", 0.8731, 0.1292, 0.0378], ["Si", 0.6329, 0.8761, 0.0355], ["Si", 0.8663, 0.6101, 0.0451], ["Si", 0.978, 0.2753, 0.9984], ["Si", 0.2765, 0.9772, 0.0061], ["Si", 0.0614, 0.7528, 0.9883], ["Si", 0.2188, 0.5317, 0.0038], ["Si", 0.5167, 0.2184, 0.999], ["Si", 0.7378, 0.026, 0.9947], ["Si", 0.4784, 0.7676, 0.0009], ["Si", 0.7717, 0.4854, 0.9988], ["O", 0.3834, 0.8803, 0.9913], ["O", 0.8745, 0.3813, 0.9882], ["O", 0.6565, 0.7058, 0.6679], ["O", 0.2022, 0.0247, 0.9677], ["Ge", 0.9897, 0.3035, 0.4389], ["O", 0.0236, 0.2078, 0.4777], ["O", 0.4268, 0.3536, 0.7812], ["Ge", 0.6581, 0.5944, 0.4619], ["O", 0.8663, 0.818, 0.8788], ["O", 0.1784, 0.9052, 0.7806], ["O", 0.2035, 0.6076, 0.8004], ["O", 0.4306, 0.2479, 0.9615], ["Ge", 0.4893, 0.9936, 0.4892], ["O", 0.2714, 0.0474, 0.836], ["O", 0.6385, 0.5387, 0.607], ["Ge", 0.2968, 0.4785, 0.5312], ["Ge", 0.0373, 0.7423, 0.6277], ["Si", 0.0791, 0.1961, 0.5836], ["O", 0.6724, 0.3829, 0.8551], ["O", 0.8685, 0.5862, 0.6703], ["O", 0.2571, 0.7988, 0.4436], ["Ge", 0.3004, 0.2848, 0.6342], ["Si", 0.1654, 0.8694, 0.7351], ["O", 0.9891, 0.491, 0.6115], ["O", 0.4254, 0.3751, 0.619], ["O", 0.7928, 0.8177, 0.5305], ["Si", 0.4118, 0.2955, 0.9169], ["O", 0.518, 0.5523, 0.4359], ["Si", 0.6903, 0.4154, 0.7474], ["Si", 0.8011, 0.824, 0.5785], ["O", 0.4391, 0.5263, 0.5489], ["Ge", 0.8728, 0.4363, 0.6454], ["O", 0.4967, 0.955, 0.8594], ["Si", 0.2114, 0.6759, 0.8424], ["O", 0.6306, 0.4862, 0.7843], ["O", 0.2096, 0.2464, 0.7256], ["O", 0.8527, 0.231, 0.8244], ["O", 0.0086, 0.0432, 0.4264], ["O", 0.0307, 0.3999, 0.7172], ["O", 0.055, 0.0637, 0.5615], ["O", 0.7263, 0.853, 0.4558], ["Ge", 0.0047, 0.3047, 0.9118], ["Si", 0.7513, 0.6315, 0.696], ["O", 0.0345, 0.4017, 0.7974], ["Ge", 0.765, 0.2581, 0.866], ["Si", 0.9765, 0.0132, 0.6009], ["Ge", 0.3006, 0.1246, 0.7101], ["O", 0.7205, 0.7964, 0.9375], ["O", 0.0506, 0.4592, 0.9166], ["O", 0.6848, 0.1233, 0.8758], ["O", 0.0893, 0.6117, 0.0014], ["Ge", 0.1328, 0.0209, 0.812], ["O", 0.1995, 0.4821, 0.572], ["Ge", 0.3405, 0.9217, 0.8595], ["Si", 0.5023, 0.2299, 0.768], ["O", 0.1455, 0.7751, 0.5221], ["Ge", 0.009, 0.2622, 0.8208], ["O", 0.3416, 0.4009, 0.4031], ["O", 0.4935, 0.3226, 0.4542], ["O", 0.9052, 0.7857, 0.7998], ["O", 0.2493, 0.4917, 0.7257], ["O", 0.0204, 0.946, 0.9214], ["O", 0.4765, 0.9729, 0.4386], ["O", 0.247, 0.5843, 0.8781], ["O", 0.6188, 0.2842, 0.7426], ["Si", 0.4848, 0.4883, 0.7928], ["Si", 0.9695, 0.451, 0.7575], ["O", 0.4243, 0.1289, 0.743], ["O", 0.0278, 0.3145, 0.56], ["O", 0.1437, 0.998, 0.4866], ["O", 0.9041, 0.7324, 0.5949], ["O", 0.38, 0.8922, 0.509], ["Si", 0.9261, 0.7367, 0.7552], ["O", 0.6261, 0.623, 0.8934], ["Si", 0.0496, 0.4591, 0.5704], ["O", 0.0372, 0.2327, 0.9565], ["O", 0.4998, 0.4156, 0.9153], ["O", 0.2711, 0.3357, 0.9085], ["Si", 0.3844, 0.2542, 0.4791], ["O", 0.1137, 0.3123, 0.3981], ["Ge", 0.4769, 0.5134, 0.5991], ["O", 0.4406, 0.1391, 0.5018], ["O", 0.6262, 0.1244, 0.9855], ["O", 0.4634, 0.5152, 0.8388], ["Si", 0.6506, 0.6693, 0.9379], ["Si", 0.0142, 0.0564, 0.4737], ["Ge", 0.2328, 0.8657, 0.4899], ["O", 0.5221, 0.6944, 0.9619], ["O", 0.8859, 0.0042, 0.4913], ["O", 0.9898, 0.153, 0.6207], ["O", 0.7327, 0.6538, 0.4175], ["O", 0.2726, 0.5224, 0.9597], ["O", 0.2523, 0.7498, 0.7278], ["Si", 0.1744, 0.3787, 0.7074], ["Si", 0.7643, 0.9178, 0.4969], ["O", 0.3544, 0.1626, 0.6631], ["Si", 0.61, 0.6813, 0.6239], ["O", 0.6429, 0.1239, 0.4106], ["O", 0.6368, 0.9882, 0.5089], ["O", 0.927, 0.7673, 0.9699], ["O", 0.8389, 0.2824, 0.4236], ["Ge", 0.0846, 0.6371, 0.504], ["O", 0.7977, 0.7223, 0.731], ["O", 0.6662, 0.7872, 0.5957], ["O", 0.9978, 0.4572, 0.4502], ["O", 0.432, 0.5996, 0.7665], ["O", 0.4416, 0.1941, 0.8843], ["O", 0.0108, 0.9658, 0.8393], ["O", 0.8885, 0.8436, 0.4], ["O", 0.2169, 0.9858, 0.7094], ["O", 0.4585, 0.6623, 0.621], ["O", 0.2792, 0.2136, 0.4468], ["O", 0.2237, 0.5577, 0.4931], ["Ge", 0.5694, 0.4862, 0.8756], ["O", 0.0213, 0.8254, 0.7302], ["O", 0.0463, 0.911, 0.6261], ["O", 0.0795, 0.7363, 0.8522], ["O", 0.679, 0.5075, 0.7104], ["O", 0.1966, 0.3758, 0.6603], ["O", 0.9974, 0.5474, 0.5353], ["O", 0.1643, 0.7871, 0.9557], ["O", 0.7207, 0.5564, 0.9608], ["Ge", 0.2093, 0.4828, 0.9144], ["O", 0.55, 0.1587, 0.8068], ["Si", 0.962, 0.8243, 0.8427], ["O", 0.0832, 0.1563, 0.7908], ["O", 0.1439, 0.61, 0.4092], ["Ge", 0.5397, 0.1084, 0.8549], ["Ge", 0.8713, 0.8647, 0.9297], ["O", 0.0699, 0.2481, 0.8684], ["O", 0.8332, 0.3951, 0.7564], ["O", 0.8392, 0.9663, 0.5892], ["O", 0.993, 0.68, 0.4633], ["O", 0.8141, 0.9986, 0.9555], ["O", 0.3176, 0.3331, 0.5122], ["O", 0.2708, 0.921, 0.9045], ["Ge", 0.2779, 0.6177, 0.7552], ["O", 0.2222, 0.2202, 0.5948], ["Si", 0.1589, 0.9233, 0.9347], ["O", 0.9817, 0.5983, 0.7576], ["O", 0.8457, 0.2978, 0.908], ["O", 0.3209, 0.7774, 0.8393]]}, "structure_after_r2scan": {"lattice_angstrom": [[10.88, 0.0, 0.0], [0.0, 10.88, 0.0], [0.0, 0.0, 34.187]], "sites_fractional": [["Si", 0.9756, 0.9668, 0.3872], ["Si", 0.2665, 0.2715, 0.4027], ["Si", 0.004, 0.5921, 0.4232], ["Si", 0.2381, 0.7302, 0.3999], ["Si", 0.5273, 0.037, 0.3971], ["Si", 0.7443, 0.2228, 0.3907], ["Si", 0.4858, 0.4256, 0.4161], ["Si", 0.7476, 0.8067, 0.4112], ["Si", 0.084, 0.4077, 0.35], ["Si", 0.3696, 0.1351, 0.3592], ["Si", 0.1342, 0.8655, 0.3569], ["Si", 0.3873, 0.6235, 0.3613], ["Si", 0.6193, 0.3732, 0.3627], ["Si", 0.8722, 0.1131, 0.3502], ["Si", 0.6193, 0.8792, 0.3599], ["Si", 0.9276, 0.5732, 0.3581], ["Si", 0.9969, 0.2468, 0.3153], ["Si", 0.2518, 0.0006, 0.3189], ["Si", 0.0025, 0.7429, 0.3188], ["Si", 0.2554, 0.5071, 0.3198], ["Si", 0.5001, 0.2534, 0.3188], ["Si", 0.7411, 0.9912, 0.3155], ["Si", 0.4971, 0.7497, 0.3194], ["Si", 0.7503, 0.498, 0.3225], ["Si", 0.125, 0.125, 0.2785], ["Si", 0.375, 0.375, 0.2785], ["Si", 0.125, 0.625, 0.2785], ["Si", 0.375, 0.875, 0.2785], ["Si", 0.625, 0.125, 0.2785], ["Si", 0.875, 0.375, 0.2785], ["Si", 0.625, 0.625, 0.2785], ["Si", 0.875, 0.875, 0.2785], ["Si", 0.0, 0.0, 0.2387], ["Si", 0.25, 0.25, 0.2387], ["Si", 0.0, 0.5, 0.2387], ["Si", 0.25, 0.75, 0.2387], ["Si", 0.5, 0.0, 0.2387], ["Si", 0.75, 0.25, 0.2387], ["Si", 0.5, 0.5, 0.2387], ["Si", 0.75, 0.75, 0.2387], ["Si", 0.125, 0.375, 0.1989], ["Si", 0.375, 0.125, 0.1989], ["Si", 0.125, 0.875, 0.1989], ["Si", 0.375, 0.625, 0.1989], ["Si", 0.625, 0.375, 0.1989], ["Si", 0.875, 0.125, 0.1989], ["Si", 0.625, 0.875, 0.1989], ["Si", 0.875, 0.625, 0.1989], ["Si", 0.0, 0.25, 0.1591], ["Si", 0.25, 0.0, 0.1591], ["Si", 0.0, 0.75, 0.1591], ["Si", 0.25, 0.5, 0.1591], ["Si", 0.5, 0.25, 0.1591], ["Si", 0.75, 0.0, 0.1591], ["Si", 0.5, 0.75, 0.1591], ["Si", 0.75, 0.5, 0.1591], ["Si", 0.125, 0.125, 0.1193], ["Si", 0.375, 0.375, 0.1193], ["Si", 0.125, 0.625, 0.1193], ["Si", 0.375, 0.875, 0.1193], ["Si", 0.625, 0.125, 0.1193], ["Si", 0.875, 0.375, 0.1193], ["Si", 0.625, 0.625, 0.1193], ["Si", 0.875, 0.875, 0.1193], ["Si", 0.996, 0.0046, 0.0787], ["Si", 0.2514, 0.2489, 0.0791], ["Si", 0.007, 0.4934, 0.0804], ["Si", 0.2481, 0.7507, 0.0817], ["Si", 0.5073, 0.9946, 0.0795], ["Si", 0.7478, 0.253, 0.0784], ["Si", 0.4986, 0.5002, 0.0781], ["Si", 0.7489, 0.7558, 0.0785], ["Si", 0.1274, 0.3694, 0.0377], ["Si", 0.3818, 0.1235, 0.0422], ["Si", 0.1243, 0.8751, 0.043], ["Si", 0.3709, 0.6306, 0.041], ["Si", 0.6208, 0.3757, 0.0364], ["Si", 0.873, 0.1304, 0.0373], ["Si", 0.6321, 0.8777, 0.0349], ["Si", 0.8646, 0.609, 0.0464], ["Si", 0.9754, 0.277, 0.9977], ["Si", 0.2755, 0.978, 0.0066], ["Si", 0.0611, 0.7575, 0.9892], ["Si", 0.2161, 0.5355, 0.0042], ["Si", 0.5156, 0.221, 0.999], ["Si", 0.7355, 0.03, 0.9949], ["Si", 0.4766, 0.7699, 0.001], ["Si", 0.77, 0.4859, 0.9997], ["O", 0.3817, 0.8821, 0.9908], ["O", 0.8728, 0.3838, 0.9873], ["O", 0.6482, 0.7263, 0.6666], ["O", 0.1991, 0.0272, 0.9687], ["Ge", 0.9897, 0.3085, 0.4374], ["O", 0.0243, 0.2151, 0.4767], ["O", 0.4194, 0.3752, 0.7818], ["Ge", 0.659, 0.6016, 0.4638], ["O", 0.8585, 0.8291, 0.8792], ["O", 0.1708, 0.9224, 0.7815], ["O", 0.1939, 0.6206, 0.8002], ["O", 0.4302, 0.2559, 0.9615], ["Ge", 0.4874, 0.0032, 0.4886], ["O", 0.2593, 0.059, 0.8391], ["O", 0.6302, 0.557, 0.6061], ["Ge", 0.2916, 0.4883, 0.5297], ["Ge", 0.0279, 0.7645, 0.6265], ["Si", 0.0687, 0.2147, 0.5827], ["O", 0.6565, 0.3889, 0.8527], ["O", 0.8587, 0.6068, 0.669], ["O", 0.2578, 0.8032, 0.4417], ["Ge", 0.2912, 0.3033, 0.6333], ["Si", 0.1562, 0.8884, 0.7361], ["O", 0.9831, 0.5099, 0.6106], ["O", 0.4177, 0.3916, 0.6181], ["O", 0.7876, 0.8333, 0.5296], ["Si", 0.4073, 0.3051, 0.9173], ["O", 0.5212, 0.5501, 0.4398], ["Si", 0.6808, 0.4365, 0.7465], ["Si", 0.7916, 0.8429, 0.5773], ["O", 0.4317, 0.541, 0.5482], ["Ge", 0.8661, 0.4565, 0.6447], ["O", 0.4892, 0.9677, 0.8569], ["Si", 0.2025, 0.6881, 0.8425], ["O", 0.6232, 0.5088, 0.7833], ["O", 0.1945, 0.2662, 0.7238], ["O", 0.8459, 0.2517, 0.8218], ["O", 0.014, 0.0462, 0.4257], ["O", 0.0203, 0.4237, 0.7144], ["O", 0.0451, 0.0814, 0.5611], ["O", 0.7237, 0.8656, 0.4546], ["Ge", 0.9955, 0.3162, 0.9116], ["Si", 0.7421, 0.6518, 0.6949], ["O", 0.0292, 0.4166, 0.7943], ["Ge", 0.7577, 0.2708, 0.8638], ["Si", 0.9646, 0.0336, 0.6004], ["Ge", 0.2883, 0.145, 0.7098], ["O", 0.7205, 0.7989, 0.9391], ["O", 0.0451, 0.4686, 0.918], ["O", 0.6817, 0.1326, 0.8721], ["O", 0.0862, 0.615, 0.0019], ["Ge", 0.1234, 0.0358, 0.8137], ["O", 0.1933, 0.4948, 0.5705], ["Ge", 0.3339, 0.9317, 0.8599], ["Si", 0.4926, 0.2512, 0.7678], ["O", 0.1444, 0.7839, 0.5198], ["Ge", 0.0029, 0.2798, 0.8194], ["O", 0.3404, 0.4018, 0.4029], ["O", 0.4916, 0.3209, 0.4522], ["O", 0.8955, 0.8005, 0.7999], ["O", 0.2407, 0.5104, 0.7251], ["O", 0.0201, 0.9466, 0.9209], ["O", 0.4732, 0.9824, 0.4381], ["O", 0.2346, 0.5931, 0.8776], ["O", 0.6087, 0.3058, 0.7421], ["Si", 0.478, 0.5099, 0.7931], ["Si", 0.961, 0.4701, 0.7556], ["O", 0.4123, 0.1544, 0.742], ["O", 0.0174, 0.3325, 0.559], ["O", 0.1459, 0.0062, 0.4867], ["O", 0.8945, 0.7523, 0.5945], ["O", 0.3816, 0.896, 0.5074], ["Si", 0.917, 0.7553, 0.7551], ["O", 0.6303, 0.6274, 0.8942], ["Si", 0.0431, 0.4765, 0.5694], ["O", 0.0282, 0.2351, 0.9546], ["O", 0.4917, 0.4275, 0.9148], ["O", 0.2661, 0.3445, 0.9089], ["Si", 0.3817, 0.2597, 0.4782], ["O", 0.1137, 0.3145, 0.3974], ["Ge", 0.4686, 0.5303, 0.5982], ["O", 0.4327, 0.1452, 0.5026], ["O", 0.6231, 0.1265, 0.9844], ["O", 0.4595, 0.5377, 0.839], ["Si", 0.6504, 0.6724, 0.9391], ["Si", 0.017, 0.0641, 0.4727], ["Ge", 0.2345, 0.8724, 0.4876], ["O", 0.5199, 0.6973, 0.9617], ["O", 0.8869, 0.0137, 0.4899], ["O", 0.978, 0.1736, 0.6197], ["O", 0.733, 0.6599, 0.4189], ["O", 0.2688, 0.5319, 0.9596], ["O", 0.2415, 0.7679, 0.7283], ["Si", 0.1644, 0.4, 0.7059], ["Si", 0.7626, 0.9319, 0.4952], ["O", 0.3414, 0.1803, 0.6624], ["Si", 0.6009, 0.6999, 0.6227], ["O", 0.6447, 0.1254, 0.41], ["O", 0.6371, 0.0057, 0.5069], ["O", 0.9268, 0.7732, 0.9708], ["O", 0.8378, 0.2829, 0.4239], ["Ge", 0.0809, 0.6477, 0.5016], ["O", 0.7894, 0.7412, 0.7302], ["O", 0.6566, 0.8053, 0.5943], ["O", 0.9938, 0.4628, 0.4483], ["O", 0.4225, 0.6195, 0.7665], ["O", 0.4384, 0.2049, 0.8844], ["O", 0.997, 0.9819, 0.8389], ["O", 0.886, 0.851, 0.3996], ["O", 0.2072, 0.0049, 0.7102], ["O", 0.4498, 0.6793, 0.6199], ["O", 0.2748, 0.2165, 0.4467], ["O", 0.2178, 0.5648, 0.4913], ["Ge", 0.5635, 0.4972, 0.8755], ["O", 0.0117, 0.8461, 0.7309], ["O", 0.0338, 0.9321, 0.6262], ["O", 0.0722, 0.7529, 0.8515], ["O", 0.6689, 0.5282, 0.7091], ["O", 0.19, 0.398, 0.659], ["O", 0.9917, 0.5655, 0.5346], ["O", 0.1633, 0.7894, 0.956], ["O", 0.7187, 0.5587, 0.9621], ["Ge", 0.2038, 0.4915, 0.9148], ["O", 0.5387, 0.1745, 0.8056], ["Si", 0.9525, 0.839, 0.8431], ["O", 0.0794, 0.1711, 0.791], ["O", 0.1459, 0.6126, 0.4088], ["Ge", 0.5333, 0.121, 0.8535], ["Ge", 0.8692, 0.8701, 0.9307], ["O", 0.0615, 0.2672, 0.8671], ["O", 0.8242, 0.4163, 0.7545], ["O", 0.8282, 0.9853, 0.5884], ["O", 0.9899, 0.6873, 0.4607], ["O", 0.8116, 0.0047, 0.9552], ["O", 0.3183, 0.3441, 0.5109], ["O", 0.2723, 0.9243, 0.9059], ["Ge", 0.2682, 0.6351, 0.7554], ["O", 0.2113, 0.2385, 0.5943], ["Si", 0.1578, 0.9259, 0.9354], ["O", 0.9742, 0.6174, 0.7565], ["O", 0.8365, 0.3146, 0.9057], ["O", 0.3132, 0.7882, 0.839]]}, "definitions": "The barrier for holes is the channel's valence edge less the insulator's, and that for electrons is the insulator's conduction edge less the channel's. By our own rule, the glass's valence edge passes over one filled level for every 20 anions, which in oxides usually puts it 0.2 to 0.7 eV under the highest, and with nitrogen can put it further. Its conduction edge passes over up to as many empty levels that are spread over fewer than ten atoms.", "notes_on_the_results": {"why_null": "Most of this design's stacks have no gap, so charge can cross their interfaces and pin the line-up. The mean barriers are left null, as are those of each stack with no gap."}, "run_times": ["r²SCAN and HSE06 on the channel's crystal in our DFT code (8 atoms): 26 s on 16 vCPUs (Intel Xeon).", "melt, quench and vibrations of the glass with PET-MAD, 6 runs (114 atoms): 1,034 to 2,218 s each on 4 vCPUs (AMD EPYC, Intel Xeon).", "r²SCAN relaxation of the glass in our DFT code, 6 runs (114 atoms): 96 to 491 s each on 16 vCPUs (AMD EPYC).", "levels of the glass in our DFT code, once with HSE06 and twice with dielectric-dependent PBE0, 6 runs (114 atoms): 272 to 315 s each on 16 vCPUs (AMD EPYC).", "melt and quench of the insulator on the channel with PET-MAD, 10 runs (230 atoms): 519 to 1,600 s each on 16 vCPUs (AMD EPYC, Intel Xeon).", "r²SCAN relaxation of the stack in our DFT code, 10 runs (230 atoms): 78 to 550 s each on 16 vCPUs (AMD EPYC, Intel Xeon)."]}